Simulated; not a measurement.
{"formula": "FeNiGa", "space_group": "P3m1", "property": "Bader charges", "method": {"name": "r²SCAN, with Bader's analysis of the density", "program": "our DFT code", "known_error": "In our tests on over 100 crystals, our DFT code's and VASP's mean charges of an element differed by 0.01 e in the median, and by about 0.3 e at most, in perchlorates, where our DFT code's match a calculation with all the electrons."}, "notes": ["Sites are numbered by element in the order of the structure's list, and are given only where an element's atoms differ by 0.05 e or more.", "A Bader charge is not an oxidation state: in a salt it's usually smaller, and in an alloy it also counts how the atoms share the space.", "Our own script averages the atoms' charges, and gives any maximum of the density on a bond between two like atoms of a non-metal or metalloid to those atoms.", "Electrons between the atoms, as in an electride, count as an atom's unless the density has a maximum there.", "The remaining notes are on the crystal's structure and ground state.", "r²SCAN puts the magnetic metals Cr, Fe and Co too low in energy beside many of their compounds, so one that has been made can seem unstable, most of all where that element is among its competing phases.", "r²SCAN can give a metal moments that are too large, or that the real one lacks, and can choose the wrong order."], "caution": "The crystal's structure or ground state is in some doubt; see the notes after the results.", "values": {"mean_charges_e": {"Fe": 0.16, "Ni": -0.35, "Ga": 0.19}, "charges_of_unlike_sites_e": {"Fe1": 0.33, "Fe2": -0.01}, "mean_basin_volumes_Å3": {"Fe": 11.3, "Ni": 12.2, "Ga": 12.2}}, "structure": {"cell": {"a": 4.049, "c": 5.023}, "sites": [["Fe", "1a", 0, 0, 0], ["Fe", "1b", "1/3", "2/3", 0.1626], ["Ni", "1a", 0, 0, 0.4982], ["Ni", "1c", "2/3", "1/3", 0.8181], ["Ga", "1b", "1/3", "2/3", 0.6741], ["Ga", "1c", "2/3", "1/3", 0.3125]], "relaxed_in": "r²SCAN", "starting_structure": "a calculated one from the Alexandria database"}, "ground_state": {"method": "r²SCAN", "program": "our DFT code", "energy_above_hull_meV_per_atom": 43, "magnetic_order": "ferromagnetic", "kind_of_order_is_decided_in_this_method": false}, "notes_on_the_results": {"notes": ["The remaining notes are on the crystal's structure and ground state.", "The magnetic order is undecided, since the lowest states are too close to rank with confidence."]}, "run_times": {"this_property": ["Our DFT code, r²SCAN single point with Bader charges (6 atoms, 1,152 k-points, spin-polarised): 95 s on 4 vCPUs (AMD EPYC)."]}}